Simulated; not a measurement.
{"formula": "Ce3Pm4YN8", "space_group": "R-3m", "property": "orbital make-up of the electronic states", "method": {"name": "r²SCAN, with Löwdin's projections of the states", "program": "our DFT code", "known_error": "In our tests on 61 crystals, our DFT code and VASP agreed within 0.05 eV on a centre and 1 point on a share nine times in ten, but another choice of orbitals often changes a share by 10 to 60% of itself, and typically moves a centre by 0.1 eV, or by 0.3 for an early metal's d and 0.7 for a metal's p."}, "notes": ["Our DFT code projects the states on free atoms' orbitals, made orthogonal by Löwdin's method, and our own script averages over energy, so counts and shares are approximate.", "A shell's centre is the mean energy of the middle 80% of its filled states, over all its element's atoms, and its marks are the means around their 10% and 90% points. Its count includes its share of the bonds, so a formally empty shell has one too.", "What a shell has below the lowest energy that is counted, as in the 2s bands of N, O and F, is left out, so its count can be short.", "Energies are from the Fermi level, and states are counted down to −12 eV. A shell may have gaps between its marks, so its centre is a mean and needn't be a level. Weight in a distant band can pull a mark far out, and the centre too.", "Densities of states are of both spins, and are converged to about 5%, except beside narrow peaks and in dips. Those at the Fermi level are averaged over about 0.1 eV, so beside a steep edge they take in its tail.", "The rest of the states lies in shells that aren't named, such as most elements' outer s, or in no orbital, as between the atoms. Most metals' empty p shells aren't projected on, so their neighbours' counts and shares take in part of that weight.", "The d shells of Ce, Pm and Y are wide enough to take in part of the neighbours' states, so their weight in the filled states and at the Fermi level can be too high.", "These states are calculated without spin–orbit coupling, which would split Ce 4f.", "The remaining notes are on the crystal's structure and ground state.", "Pm is calculated as trivalent, with its 4f electrons held in the core, so their moment and levels are left out. Its PAW file is pslibrary's, regenerated with an added f projector that was set by agreement with VASP.", "r²SCAN leaves the 4f electron of trivalent Ce at the Fermi level, which can make an insulator a metal. A partly filled 4f shell has several states in r²SCAN, and a calculation can end in one that is up to 0.1 eV per atom above the lowest.", "r²SCAN can give a metal moments that are too large, or that the real one lacks, and can choose the wrong order."], "caution": "The crystal's structure or ground state is in some doubt; see the notes after the results.", "structure": {"cell": {"a": 7.154, "c": 17.543}, "sites": [["Ce", "9d", 0.5, 0, 0.5], ["Pm", "3a", 0, 0, 0], ["Pm", "9e", 0.5, 0, 0], ["Y", "3b", 0, 0, 0.5], ["N", "6c", 0, 0, 0.2477], ["N", "18h", 0.167, 0.833, 0.0865]], "relaxed_in": "r²SCAN", "starting_structure": "a calculated one from the Alexandria database"}, "values": {"filled_shells": {"Ce 5d": {"electrons_per_atom": 1.7, "centre_eV": -2.98, "lower_mark_eV": -4.1, "upper_mark_eV": -1.3}, "Ce 4f": {"electrons_per_atom": 1.0, "centre_eV": -1.16, "lower_mark_eV": -3.0, "upper_mark_eV": -0.1}, "Pm 5d": {"electrons_per_atom": 1.5, "centre_eV": -2.79, "lower_mark_eV": -4.0, "upper_mark_eV": -1.0}, "Y 4d": {"electrons_per_atom": 1.4, "centre_eV": -2.77, "lower_mark_eV": -3.9, "upper_mark_eV": -1.3}, "N 2p": {"electrons_per_atom": 4.0, "centre_eV": -2.79, "lower_mark_eV": -3.9, "upper_mark_eV": -1.9}}, "states_at_the_fermi_level_per_eV_per_atom": 0.44, "mean_states_per_eV_per_atom_in_ranges_from_the_fermi_level": {"−1.5 to 0 eV": 0.13, "−0.3 to 0 eV": 0.44, "0 to 0.3 eV": 0.46, "0 to 1.5 eV": 1.56}, "shares_at_the_fermi_level_percent": {"Ce 4f": 67, "Pm 5d": 17, "Ce 5d": 9, "N 2p": 4, "Y 4d": 2, "the rest": 1}, "states_at_the_fermi_level_per_eV_per_atom_of_its_element": {"Ce 5d": 0.2, "Ce 4f": 1.58, "Pm 5d": 0.29, "Y 4d": 0.15, "N 2p": 0.039}}, "ground_state": {"method": "r²SCAN", "program": "our DFT code", "energy_above_hull_meV_per_atom": 6, "magnetic_order_without_the_4f_moments_of_Pm": "antiferromagnetic", "kind_of_order_is_decided_in_this_method": false}, "notes_on_the_results": {"notes": ["Within 1.5 eV of the Fermi level the density of states, per eV and atom and averaged over about 0.1 eV, is highest (3.39) at +1.05 eV. It stays above half of that from +0.78 to +1.38 eV. Unaveraged, it is under 0.002, as in a gap or a very light band, from about −1.38 to −1.03 eV.", "The remaining notes are on the crystal's structure and ground state.", "The magnetic order is undecided, since the lowest states are too close to rank with confidence."]}, "run_times": {"this_property": ["Our DFT code, r²SCAN single point with density of states (32 atoms, 6×6×6 k-mesh, 11×11×11 k-mesh for the density of states, spin-polarised): 4.8 min on 16 vCPUs (AMD EPYC)."]}}